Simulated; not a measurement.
{"formula": "Cu2CdGeSe2S2", "space_group": "Fmm2", "property": "point defect", "of": {"defect": "Se vacancy"}, "method": {"name": "HSE06 supercell at one k-point, with the atoms held where r²SCAN left them after a search in PBEsol, and corrected for its size", "program": "VASP 6.6.1, with our DFT code for the band gap and the permittivities, and pydefect 0.10.1 for the correction", "known_error": "Seven anion vacancies' levels were 0.5 eV from measured ones on average."}, "notes": ["VASP then ran HSE06 on one of the defect's structures and on the perfect cell, with the atoms held. Those are the states that were stable in r²SCAN or might become so, and the hybrid hasn't tested any other charge. The valence-band top is the perfect cell's highest level, moved by r²SCAN's step from its k-point to the true top, and the gap of 1.2 eV is HSE06's by our DFT code.", "The remaining notes are on the crystal's structure and ground state.", "r²SCAN puts Cu's and Ag's filled d levels too high, so such a compound's gap is typically 0.6 to 1.1 eV too narrow, and can close."], "caution": "Some of these results are doubtful; see the notes after them.", "structure": {"cell": {"a": 7.944, "b": 7.976, "c": 10.792}, "sites": [["Cu", "8b", 0.25, 0.25, 0], ["Cd", "4a", 0, 0, 0.228], ["Ge", "4a", 0, 0, 0.7329], ["Se", "8c", 0, 0.2324, 0.8714], ["S", "8d", 0.2248, 0, 0.6024]], "relaxed_in": "r²SCAN", "starting_structure": "a calculated one from the Open Quantum Materials Database"}, "values": {"host_band_gap_eV": 1.22, "stable_charges": [0], "further_charges_may_be_stable": true, "transition_levels": []}, "ground_state": {"method": "r²SCAN", "program": "our DFT code", "energy_above_hull_meV_per_atom": 16, "magnetic_order": "none"}, "notes_on_the_results": {"notes": ["Charges from +2 to 0 were calculated, in a supercell of 48 atoms whose images lie 10.4 Å apart. There, at one mean-value k-point, away from Γ, VASP relaxed six defect structures with PBEsol, and then, with r²SCAN, the best at each charge that the defect held. A relaxation stops, often at its first step in the second functional, once it is predicted to gain under 4 meV more in the first or 8 meV in the second, and that gain is counted. One that runs out of steps may have up to 50 meV left. The size correction (after Kumagai and Oba) uses a static permittivity of 11.3 to 11.8 by axis, from our DFT code's perturbation theory with r²SCAN. That functional gives this crystal a direct gap of only 0.48 eV, so the permittivity is a rough one, from a coarse k-mesh that avoids the points of high symmetry.", "The defect is neutral at every Fermi level, with no level found in the gap. No positive state was found to be stable in the gap. No negative state was found to be stable in the gap.", "Counting from the valence-band top, the study from r²SCAN's energies, in the same gap, has no level in the gap.", "At a charge of 0, its nearest Ge (at first 2.38 Å away) moves about 0.35 Å inwards, its 2 nearest Cu (at first 2.43 Å away) move about 0.5 Å outwards, and its nearest Cd (at first 2.64 Å away) moves about 0.5 Å inwards.", "No run was made at a negative charge, since the search stops where PBEsol shows no level of the defect's own for more electrons, so such a state isn't ruled out."]}, "run_times": {"this_property": ["Our DFT code, r²SCAN single point (8 atoms, 4×4×4 k-mesh): 10 s on 4 vCPUs (Intel Xeon).", "Our DFT code, HSE06 single point with band energies (8 atoms, 5×5×5 k-mesh, bands at 2 k-points): 1.7 min on 16 vCPUs (Intel Xeon).", "Our DFT code, r²SCAN single point with band energies (8 atoms, 5×5×5 k-mesh, bands at 4 k-points): 13 s on 4 vCPUs (Intel Xeon).", "Our DFT code, r²SCAN DFPT permittivity and Born charges with their ground state (8 atoms, 4×4×4 k-mesh): 14 min on 4 vCPUs (Intel Xeon).", "Our DFT code, r²SCAN DFPT Γ-point phonons with their ground state (8 atoms, 4×4×4 k-mesh): 67 s on 16 vCPUs (Intel Xeon).", "pydefect, finite-size charge corrections, 3 runs: 2 to 3 s each on 4 vCPUs, summing to 7 s.", "Its runs, timed or not, include those on the perfect crystal, and the semilocal search for the defect's structures."]}}